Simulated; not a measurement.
{"formula": "BaN2", "space_group": "I4/mmm", "property": "a calculation that gave no result", "of": {"calculation": "magnetocrystalline anisotropy", "settings": {"functional": "r2SCAN", "self-consistent": false}}, "method": {"name": "magnetocrystalline anisotropy, for the crystal as relaxed in r²SCAN", "program": "dft"}, "notes": ["The remaining notes are on the crystal's structure and ground state.", "r²SCAN makes azides too stable beside N₂. So an azide can seem stable though the real one would release energy by giving off N₂."], "caution": "The crystal's structure or ground state is in some doubt; see the notes after the results.", "structure": {"cell": {"a": 4.103, "c": 6.65}, "sites": [["Ba", "2a", 0, 0, 0], ["N", "4e", 0, 0, 0.4065]], "relaxed_in": "r²SCAN", "starting_structure": "a calculated one from the Alexandria database"}, "ground_state": {"method": "r²SCAN", "program": "dft", "energy_above_hull_meV_per_atom": 0, "magnetic_order": "antiferromagnetic"}, "notes_on_the_results": {"notes": ["The anisotropy is not settled, since the spins' response to spin–orbit coupling could not be solved.", "The remaining notes are on the crystal's structure and ground state.", "Only some starts reach its moments, and DFT often gives such a metal moments that the real one lacks, so this one's may not be real.", "The ground state's bands, in r²SCAN, touch or overlap only slightly, and that functional can close a real gap."]}, "run_times": {"this_calculation": ["r²SCAN single point with force-theorem magnetic anisotropy, stopped by an error (6 atoms, 432 k-points, spin-polarised): 26 s on 16 vCPUs (Intel Xeon)."]}}